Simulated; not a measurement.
{"formula": "IrAg2Zn8", "space_group": "Immm", "property": "Mössbauer parameters", "of": {"nucleus": "193Ir"}, "method": {"name": "r²SCAN", "program": "dft", "known_error": "These runs use's own PAW data, which differ from the ground state's."}, "notes": ["Spin–orbit coupling is left out, which can move the gradients at and beside Ir. In our tests it moved some heavy elements' by next to nothing, and Bi's in Bi₂Se₃ by over half."], "values": {"sites": {"Ir": {"isomer_shift_mm_per_s": -0.8, "quadrupole_splitting_mm_per_s": -0.95, "Vzz_1e21_V_per_m2": -5.98, "asymmetry": 0.43, "Vzz_axis": "along b"}}}, "structure": {"cell": {"a": 4.219, "b": 6.751, "c": 11.481}, "sites": [["Ir", "2a", 0, 0, 0], ["Ag", "4i", 0, 0, 0.295], ["Zn", "4h", 0, 0.2108, 0.5], ["Zn", "4j", 0.5, 0, 0.1485], ["Zn", "8l", 0, 0.2953, 0.1386]], "relaxed_in": "r²SCAN", "starting_structure": "a calculated one from the Alexandria database"}, "ground_state": {"method": "r²SCAN", "program": "dft", "energy_above_hull_meV_per_atom": 67, "magnetic_order": "none"}, "notes_on_the_results": {"notes": ["The parameters are for atoms at rest. Velocities are for the γ ray of 73 keV. The splitting has the sign of eQVzz, for the ground level's tabulated quadrupole moment Q of +751 mb (Stone, IAEA, INDC(NDS)-0833, 2021).", "At Ir, a coarser mesh of k-points changes the quadrupole splitting by 0.22 mm/s.", "By Löwdin's projections in the DFT code, Ir's d orbitals hold 8.63 electrons, and dxy + dx²−y² − (dxz + dyz)/2 − dz² is +0.05, with z along the axis of Vzz. These counts move charge from anions to cations, so they compare only between sites with like neighbours, and to about 0.03 electron. A positive imbalance makes Vzz more positive, but uneven p orbitals, which aren't counted, often outweigh it.", "The isomer shift is against Ir metal, from the density at the nucleus by a straight line that is fitted to the measured shifts of 7 sites. So few sites make the known error itself unsure, and five of them are complex ions, which we calculated in salts of our own choice."]}, "run_times": {"this_property": ["r²SCAN single point with electric field gradients (11 atoms, 1,280 k-points): 1.7 min on 4 vCPUs (Intel Xeon).", "r²SCAN single point with electric field gradients on a coarser k-mesh as a check (11 atoms, 540 k-points): 22 s on 4 vCPUs (Intel Xeon).", "r²SCAN single point (11 atoms, 540 k-points): 54 s on 4 vCPUs (Intel Xeon).", "Together these used 12 vCPU-minutes."]}}